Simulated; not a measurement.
{"formula": "ThO2", "space_group": "Fm-3m", "property": "the gap and the moments in HISS, a hybrid with two range separations", "method": {"name": "a middle-range hybrid, starting from the crystal as relaxed in r²SCAN", "program": "dft", "run_in": "HISS", "in_general": "HISS has exact exchange only at middle range (Lucero et al., 2012). Spin–orbit coupling and zero-point motion are left out. Allowing for those, in our tests it usually beat HSE06 in main-group semiconductors above 1.5 eV (tetrahedral ones mostly within 0.3), copper and silver halides, and wide-gap ionic crystals, though there it stays too narrow. Narrower gaps were too wide, and transition-metal oxides' by up to 3 eV. The DFT code gives the levels and the moments, and our own scripts find the band edges among them.", "caveats": ["The authors of HISS fitted its three parameters partly to the band gaps of a small set of solids, and this crystal may have been among them."]}, "notes": ["The DFT code calculated the crystal as relaxed in r²SCAN, with no atom moved, in HISS, which has exact exchange only at middle range, on PBE: at most 36%, where two electrons are 0.8 Å apart, and none where they meet or are far apart."], "values": {"band_gap_by_HISS_in_eV": 6.88, "excess_of_the_least_direct_gap_over_the_band_gap_by_HISS_in_eV": 0.11}, "structure": {"cell": {"a": 5.602}, "sites": [["Th", "4a", 0, 0, 0], ["O", "8c", 0.25, 0.25, 0.25]], "relaxed_in": "r²SCAN", "starting_structure": "a measured one from the Crystallography Open Database"}, "notes_on_the_results": {"notes": ["Band gap (HISS): 6.88 eV, indirect, from a point near k = (0.52, 0.52, 0) to a point near k = (0.66, 0.66, 0). At their nearest, the two edges' k-points lie 0.22 Å⁻¹ apart. The least direct gap is 6.99 eV, at a point near k = (0.6, 0.6, 0). r²SCAN's own gap is 4.91 eV, and its least direct gap is 4.99 eV. Here k is in the reciprocal axes of the conventional cell."]}, "run_times": {"this_calculation": ["HISS single point with band energies (3 atoms, 5×5×5 k-mesh, bands at 5 k-points): 16 s on 16 vCPUs (AMD EPYC)."]}}